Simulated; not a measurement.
{"step": "NH3* → NH2* + H*", "covered_by": "(EtCp)*, 3 in the cell, or 1.6 a nm²", "abbreviations": {"EtCp": "ethylcyclopentadienyl, C7H9"}, "face": "Ir(211)", "about": "Part of a network of reactions for the thermal atomic layer deposition of Ir on itself. The slab was cut from the crystal at rev-vdW-DF2's lattice (a = 3.859 Å), and is 8.5 Å thick, with its lowest 50% of atoms held. It has (111) terraces three atoms wide, between (100) steps. In rev-vdW-DF2's tests of this slab with Cl, CO and an adatom, a finer k-mesh than the energies' moved an energy of adsorption by up to 0.008 eV (0.4%), a wider cell (where the site was the same) by 0.009 eV (0.5%), and more held layers by 0.02 eV (1.2%), where the percentages are of those energies' mean size.", "method": "Plane-wave PAW DFT in our DFT code. rev-vdW-DF2 made the structures and vibrations, from starts that learned potentials proposed, and r²SCAN+rVV10, optB88-vdW and RPBE are single points on those structures. optB88-vdW is close kin to rev-vdW-DF2, so their agreement shows little. RPBE has no dispersion, so it binds large fragments too weakly, to the slab and to each other. A star marks what is adsorbed. Energies are electronic, with no zero-point energy unless they say so. PET-MAD ran with D3 dispersion. The slab is Ir120, with its lowest 60 atoms held, in a cell of 1.82 nm² by 27.5 Å, with a dipole correction. Its k-mesh is 2×2 shifted for structures and 2×2 shifted for energies, which are extrapolated from a Gaussian smearing of 0.2 eV. Each energy had a search for lower electronic states. rev-vdW-DF2's also tested for a magnet, and the other methods have spin only where it found one. In a bond or a structure the slab's atoms are marked (s) and the layer's (l), and z is from the slab's highest atom under the layer alone. Atoms count as bonded within 1.22 times the sum of their covalent radii plus 0.1 Å, and hollows of different stacking aren't told apart. Wavenumbers are with the slab held still, so by the reduced mass the stretch of a bond to one of its atoms is too low, by up to about half where that atom is much the lighter. The layer is held still too, so the stretch of a heavy atom's bond to one of its light atoms can be several times too low. The layer's copies are spectators, and whatever the equation names is added to them. Every structure has that same count, which stay whole on the slab but are arranged anew, and its energy is taken against the layer alone, as its own search arranged it, which needn't be the lowest way. What is added can squeeze the spectators into the rest of a small cell, which can cost more than on a wide face at this coverage. Only a metal atom that is added, bare or in a complex, may bond to spectators, and not if one of its ligands is their like. Any other bond to one counts as another species, and so as another step. Whether such a layer would form, or last at a process's temperature, isn't tested here. Each reactant and product is at its lowest found, in a cell of its own with the whole layer.", "the_layer_alone_in_rev-vdW-DF2": {"copies_by_their_bonds": {"C to 1 Ir (×5)": 2, "C to 1 Ir (×4)": 1}}, "search": "The learned potential PET-MAD began 18 scans and 40 guesses with the bonds half made, tried tops in 64 further arrangements of the spectators, and refined the lowest. DFT tried 3 of its lowest paths, and a lower one may exist. Moves between sites, of the spectators too, are taken to be faster than the step.", "known_errors": ["Against 15 barriers of small molecules on Ru, Rh, Ir and NiAl, derived from measurements (three are those of functionals that match molecular beams, one of them RPBE), the mean absolute error was 0.41 eV (46% of the mean size) in rev-vdW-DF2, 0.50 (55%) in r²SCAN+rVV10, 0.35 (39%) in optB88-vdW and 0.16 (18%) in RPBE. On average rev-vdW-DF2 put the 7 from the gas 0.56 eV (77%) too low, the 5 splittings on the surface 0.29 eV (31%) too low and the 3 recombinations 0.28 eV (22%) too high. In rev-vdW-DF2, 29 differences between them of over 0.2 eV (0.87 on average) were 58% off, and 86% had the right sign. So rev-vdW-DF2 missed our pass mark (0.2 eV and 25%, with differences under 50% off and 85% right in sign). RPBE met it. Trends between faces are barely tested. No measured case had a halogen, a precursor or a large ligand, or was on Mo or a silicide.", "That check is of clean faces. Among spectators only two values were checked, water's binding among O on Ru and CO's barrier to burning among O on Rh (with 0.44 of a layer, against the measured 0.5), and the mean absolute error was 0.18 eV (20% of the mean size) in rev-vdW-DF2, 0.33 (37%) in r²SCAN+rVV10, 0.18 (21%) in optB88-vdW and 0.27 (30%) in RPBE. These are too few for a pass.", "A lower arrangement may exist. A fragment that is no step's reactant has seldom had such a start.", "Of 161 random states and tops on covered faces, a search twice as long from another seed found one lower by over 0.1 eV for 29 (18%), by 1.12 eV at most, and only a higher one for 25. It found one for 1 of the 2 that had none.", "In 14 random cases with no spin in the narrower cells, VASP's r²SCAN+rVV10 gave the saddles' heights over their two ends within 0.008 eV of this program's on average (1.0% of their mean size), and 0.04 eV at worst."], "outcome": "The top is a saddle that was converged on DFT's forces, with a negative curvature along its mode. DFT relaxations from its two sides gave the structures before and after it. Those could stop at 0.05 eV/Å, so either may be a shelf and no true minimum.", "top_above_the_reactants_eV": {"covered": {"rev-vdW-DF2": 0.89, "r²SCAN+rVV10": 0.95, "optB88-vdW": 0.91, "RPBE": 0.91, "range": "0.06 eV, 7% of their mean size (0.06 eV without RPBE)"}, "clean": {"rev-vdW-DF2": 0.92, "r²SCAN+rVV10": 0.9, "optB88-vdW": 0.96, "RPBE": 0.99}}, "top_above_the_free_molecule_eV": {"covered": {"rev-vdW-DF2": -0.24, "r²SCAN+rVV10": -0.34, "optB88-vdW": -0.2, "RPBE": 0.34, "range": "0.68 eV, 243% of their mean size (0.14 eV without RPBE)", "signs": "differ, but only by RPBE's"}, "clean": {"rev-vdW-DF2": -0.54, "r²SCAN+rVV10": -0.73, "optB88-vdW": -0.47, "RPBE": 0.04}}, "top_above_the_products_eV": {"covered": {"rev-vdW-DF2": 1.64, "r²SCAN+rVV10": 1.81, "optB88-vdW": 1.62, "RPBE": 1.59, "range": "0.22 eV, 13% of their mean size (0.19 eV without RPBE)"}, "clean": {"rev-vdW-DF2": 1.53, "r²SCAN+rVV10": 1.61, "optB88-vdW": 1.53, "RPBE": 1.52}}, "reaction_energy_eV": {"covered": {"rev-vdW-DF2": -0.75, "r²SCAN+rVV10": -0.86, "optB88-vdW": -0.71, "RPBE": -0.68, "range": "0.18 eV, 24% of their mean size (0.15 eV without RPBE)", "signs": "agree"}, "clean": {"rev-vdW-DF2": -0.61, "r²SCAN+rVV10": -0.71, "optB88-vdW": -0.57, "RPBE": -0.53}}, "rise_of_the_top_from_the_clean_face_eV": {"rev-vdW-DF2": 0.3, "r²SCAN+rVV10": 0.39, "optB88-vdW": 0.27, "RPBE": 0.3, "range": "0.12 eV, 38% of their mean size (0.12 eV without RPBE)", "signs": "agree"}, "rates": {"about": "By transition-state theory, at kT/h over the highest in free energy of the top and the two sides, with no tunnelling, diffusion or count of equivalent paths. Where two fragments meet, a constant is per site, and is to be multiplied by both coverages. The adsorbate's atoms vibrate harmonically on a rigid slab, with imaginary modes and those under 50 cm⁻¹ raised to that, which understates the entropy of what is loosely bound. They leave out the layer's own vibrations and the entropy of its arrangements.", "°C": [200, 300, 400], "forward": {"rev-vdW-DF2_zero_point_change_to_the_top_eV": -0.23, "rev-vdW-DF2_prefactor_over_the_top_at_300_°C_per_s": "4.9e+12", "log10_rate_constant_per_s": {"rev-vdW-DF2": [5.6, 6.9, 7.8], "r²SCAN+rVV10": [4.9, 6.3, 7.3], "optB88-vdW": [5.3, 6.7, 7.6], "RPBE": [5.3, 6.6, 7.6], "range": [0.7, 0.6, 0.5], "range_without_RPBE": [0.7, 0.6, 0.5]}}, "backward": {"rev-vdW-DF2_zero_point_change_to_the_top_eV": -0.09, "rev-vdW-DF2_prefactor_over_the_top_at_300_°C_per_s": "4.0e+13", "log10_rate_constant_per_s": {"rev-vdW-DF2": [-3.1, -0.1, 2.0], "r²SCAN+rVV10": [-4.8, -1.5, 0.8], "optB88-vdW": [-2.8, 0.1, 2.2], "RPBE": [-2.6, 0.3, 2.4], "range": [2.2, 1.8, 1.6], "range_without_RPBE": [2.0, 1.6, 1.4]}}, "from_the_gas": {"about": "Of an ideal gas that is trapped at every collision, and then either leaves or takes this step, on 15 sites a nm². It assumes a free way to where the path begins, which may be a ready hole in the layer, so the real chance may be orders of magnitude lower.", "collisions_per_site_and_s_at_10_Pa": [20000.0, 18000.0, 16000.0], "log10_chance_per_collision_if_the_way_in_is_free": {"rev-vdW-DF2": [0.0, -0.1, -0.2], "r²SCAN+rVV10": [0.0, 0.0, -0.1], "optB88-vdW": [-0.1, -0.2, -0.4], "RPBE": [-5.1, -4.6, -4.2], "range": [5.1, 4.6, 4.1], "range_without_RPBE": [0.1, 0.2, 0.3]}}}, "in_rev-vdW-DF2": {"apart": {"NH3*": "N to 1 Ir", "H*": "H to 2 Ir", "NH2*": "N to 2 Ir"}, "along_the_path": {"before": {"eV_against_the_top_on_the_structures_mesh": -0.89, "parting_N1–H4_Å": 1.03, "bonded": "N to 1 Ir"}, "top": {"eV_against_the_top_on_the_structures_mesh": 0.0, "parting_N1–H4_Å": 1.57, "bonded": "N to 1 Ir; H to 1 Ir"}, "after": {"eV_against_the_top_on_the_structures_mesh": -1.47, "parting_N1–H4_Å": 3.98, "bonded": "N to 2 Ir; H to 1 Ir"}}, "at_the_top": {"bonds_to_the_slab_Å": {"N1–Ir(s)": [2.03], "H4–Ir(s)": [1.7]}, "own_bonds_Å": {"N1–H2": 1.02, "N1–H3": 1.02}, "bader_charge_e": -0.12, "bader_charges_e": {"N1": -0.95, "H2": 0.37, "H3": 0.37, "H4": 0.1}, "work_function_eV": {"the_layer_alone": 4.12, "with_it": 3.92}, "wavenumbers_cm-1": "967i 71 130 310 486 586 683 768 1426 1464 3352 3471", "to_the_nearest_spectators_Å": ["H2–H(l) 2.68", "H3–H(l) 2.76", "H4–H(l) 3.44"], "structure_Å": "N1 0.00 0.00 1.77; H2 0.89 0.42 2.04; H3 -0.63 -0.10 2.57; H4 0.36 -1.45 1.29; Ir(s) -0.77 0.54 -0.03; Ir(s) -0.29 -2.16 -0.12; H(l) 2.50 2.57 1.88; H(l) -2.41 -2.20 2.70; H(l) -1.16 -4.40 2.22"}}, "notes": ["Some of the clean face's values are from a cell of another width."], "doubts": ["The barrier to getting through the layer from the gas has no estimate here, and may be what limits this step."], "run_times": ["a search for a fragment's layers with the learned potential PET-MAD (280 atoms): 9,107 s on 16 vCPUs (Intel Xeon).", "anneals by molecular dynamics, and relaxations with a learned potential, and not DFT (168 atoms): 125 s on one shared H100.", "relaxations with a learned potential, and not DFT (168 atoms): 2 s on one shared H100.", "rev-vdW-DF2 relaxation of a slab in our DFT code, 4 runs (168 atoms): 484 to 1,137 s each on 16 vCPUs (AMD EPYC).", "rev-vdW-DF2 single point on a slab in our DFT code, with a search for lower electronic states, 4 runs (168 to 172 atoms): 88 to 740 s each on 16 vCPUs (AMD EPYC, Intel Xeon).", "a search for a fragment's poses with the learned potential PET-MAD (124 atoms): 221 s on 16 vCPUs (Intel Xeon).", "a search for a step's saddles with the learned potential PET-MAD, 2 runs (124 to 172 atoms): 1,460 to 1,943 s each on 16 vCPUs (AMD EPYC, Intel Xeon).", "a search for a fragment's poses among spectators with the learned potential PET-MAD (172 atoms): 603 s on 16 vCPUs (Intel Xeon).", "rev-vdW-DF2 search for a saddle and its ends in our DFT code, with the learned potential PET-MAD choosing the steps (172 atoms): 3,787 s on 16 vCPUs (AMD EPYC).", "r²SCAN+rVV10 single point on a slab in our DFT code, with a search for lower electronic states, 2 runs (168 to 172 atoms): 299 to 448 s each on 16 vCPUs (AMD EPYC).", "optB88-vdW single point on a slab in our DFT code, with a search for lower electronic states, 2 runs (168 to 172 atoms): 149 to 255 s each on 16 vCPUs (AMD EPYC, Intel Xeon).", "RPBE single point on a slab in our DFT code, with a search for lower electronic states, 2 runs (168 to 172 atoms): 115 to 138 s each on 16 vCPUs (AMD EPYC, Intel Xeon).", "rev-vdW-DF2 force constants of an adsorbate by finite differences in our DFT code (172 atoms): 1,095 s on 16 vCPUs (AMD EPYC)."]}